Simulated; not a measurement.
{"title": "GeH₃* → GeH₂* + H*, at the two atoms of one dimer (Si–GeH₃ and Si–H) on Si(001)-2×1", "sort": "decomposition of an adsorbed fragment", "process": "epitaxy on Si from the vapour, or its doping, pretreatment or contamination", "equation": "GeH₃* → GeH₂* + H*", "surface": "Si(001)-2×1: rows of dimers, eight to a cell. It is clean but for the reacting site. The site is the two atoms of one dimer (Si and Si), of which the first bears GeH₃ and the second H. In the equation, * marks a group on the surface.", "series": [{"series": "decomposition of an adsorbed fragment, as the reaction changes (crystal: Si; face: (001)-2×1; cover of the other sites: none; site: the two atoms of one dimer; other atom's group: H)", "what_changes": "the reaction", "here": "GeH₃* → GeH₂* + H*, at the two atoms of one dimer (Si–GeH₃ and Si–H)"}, {"series": "decomposition of an adsorbed fragment, as the crystal changes (reaction: GeH₃* → GeH₂* + H*; face: (001)-2×1; cover of the other sites: none; site: the two atoms of one dimer; other atom's group: H)", "what_changes": "the crystal", "here": "Si, at the two atoms of one dimer (Si–GeH₃ and Si–H)"}, {"series": "decomposition of an adsorbed fragment, as the crystal changes (reaction: GeH₃* → GeH₂* + H*; face: (001)-2×1; cover of the other sites: none; other atom's group: H; strain: that of growth on Si; at the two atoms of one dimer (Si–GeH₃ and Si–H))", "what_changes": "the crystal", "here": "Si"}, {"series": "decomposition of an adsorbed fragment, as the face changes (reaction: GeH₃* → GeH₂* + H*; crystal: Si; cover of the other sites: none; other atom's group: H)", "what_changes": "the face", "here": "(001)-2×1, at the two atoms of one dimer (Si–GeH₃ and Si–H)"}, {"series": "decomposition of an adsorbed fragment, as the site changes (reaction: GeH₃* → GeH₂* + H*; crystal: Si; face: (001)-2×1; cover of the other sites: none; other atom's group: H)", "what_changes": "the site", "here": "at the two atoms of one dimer (Si–GeH₃ and Si–H)"}, {"series": "decomposition of an adsorbed fragment, as the site's atoms change (reaction: GeH₃* → GeH₂* + H*; crystal: Si; face: (001)-2×1; cover of the other sites: none; site: the two atoms of one dimer; other atom's group: H)", "what_changes": "the site's atoms", "here": "at the two atoms of one dimer (Si–GeH₃ and Si–H)"}, {"series": "decomposition of an adsorbed fragment, as the strain changes (reaction: GeH₃* → GeH₂* + H*; crystal: Si; face: (001)-2×1; cover of the other sites: none; other atom's group: H; at the two atoms of one dimer (Si–GeH₃ and Si–H))", "what_changes": "the strain", "here": "none"}, {"series": "decomposition of an adsorbed fragment, as the top layers change (reaction: GeH₃* → GeH₂* + H*; crystal: Si; face: (001)-2×1; cover of the other sites: none; site: the two atoms of one dimer; other atom's group: H)", "what_changes": "the top layers", "here": "the crystal's own, at the two atoms of one dimer (Si–GeH₃ and Si–H)"}, {"series": "decomposition of an adsorbed fragment, as a guest atom changes (reaction: GeH₃* → GeH₂* + H*; crystal: Si; face: (001)-2×1; cover of the other sites: none; other atom's group: H; at the two atoms of one dimer (Si–GeH₃ and Si–H))", "what_changes": "a guest atom", "here": "none"}], "method": {"slab": "The slab has 7 atomic layers, and was built at the bulk's r²SCAN+rVV10 lattice constants. Its lowest two layers are held, as is the underside's ending of H. The top's reconstruction and cover were chosen, and weren't tested against others. For this record DFT relaxed all but the 64 held atoms of the slab's 149 (GeSi₁₁₂H₃₆), in a periodic cell of 15.37 by 15.37 Å at 90° (2.36 nm²) that is 25 Å high.", "dft": "Plane-wave PAW DFT in our DFT code, with a cutoff of 510 eV (around which the plane waves fade out), the single k-point (0.25, 0.25), Gaussian smearing of 0.02 eV and a dipole correction. Structures were converged on r²SCAN+rVV10's own forces, to 0.03 eV/Å unless a doubt says otherwise, by our optimiser, in which a learned potential only chooses the next point. Each energy is then a single point with a search for lower electronic states, magnetic ones included. The values in HSE06-D3(BJ), rev-vdW-DF2 and RPBE are such single points on r²SCAN+rVV10's structures, and not those methods' own minima or saddles. RPBE has no dispersion term, so can put a state that dispersion binds, as it does a large adsorbed molecule, far too high.", "search": "Paths were searched with the potential PET-MAD (PET-MAD-S 1.6, learned from r²SCAN without spin), with D3(BJ) added. From 13 choices of reacting atoms it relaxed 125 poses with the bonds half made, tried to climb from 19 of them to saddles, and drove the bonds from 10 other starts, and found 10 paths, repeats included. The choices were of these sorts: the group's H moves to a surface Si atom that is two bonds from its site, and its Ge atom bonds to a surface Si atom that is bonded to its site; the group's H moves to a surface Si atom that is two bonds from its site, and its Ge atom bonds to a surface Si atom that is two bonds from its site; the group's H moves to a surface Si atom that is two bonds from its site, and its Ge atom bonds to a surface Si atom that is three or more bonds from its site; the group's H moves to a surface Si atom that is three or more bonds from its site, and its Ge atom bonds to a surface Si atom that is bonded to its site; the group's H moves to a surface Si atom that is three or more bonds from its site, and its Ge atom bonds to a surface Si atom that is two bonds from its site; the group's H moves to a surface Si atom that is three or more bonds from its site, and its Ge atom bonds to a surface Si atom that is three or more bonds from its site. 4 of the lowest paths were then tried in DFT. The record gives one that runs downhill from the gas if there is one, and otherwise the lowest, preferring those without side reactions. Each saddle has a negative curvature in DFT, and was followed down on both sides. A lower path, or another reaction altogether, may exist.", "zero_point_terms": "They are harmonic, from the vibrations of 13 atoms at and around the reacting bonds, with all the others held. Each is for r²SCAN+rVV10's own states, and needn't suit a method whose value is between others.", "warnings": "The optimiser's points go through the program's interface for dynamics, which can warn of a trajectory's energy whenever the search jumps to an unrelated structure. A real change of electronic state at a given structure shows against its single point, and is then listed as a doubt."}, "known_errors": ["This sort of step missed our check against measurements. Against a barrier that we estimated from the measured lifetime of SiH₃ on Si(001) and an assumed prefactor, with zero-point terms added and the lowest of our mechanisms, r²SCAN+rVV10 was 0.34 eV too low (36% of its size). On the same structures the error was 0.34 eV (37%) in HSE06-D3(BJ), 0.53 eV (56%) in rev-vdW-DF2, 0.40 eV (43%) in RPBE.", "In 94 random steps of this kind, a second search with two to four times the tries found a path more than 0.1 eV lower, or one with no barrier, in 6, where barriers averaged 1.0 eV. Six slower ones hadn't ended, and neither search can find a mechanism that wasn't among its routes.", "On our structures, mostly of non-metals, VASP's single points repeated 133 of r²SCAN+rVV10's barriers to 0.008 eV on average (1% of their mean size), and 159 reaction energies to 0.012 eV (1%). A finer k-mesh moved such values by under 0.01 eV on average (under 1%), and by 0.17 eV at most.", "Energies are electronic ones, extrapolated to no smearing, with no zero-point, thermal or entropy terms and no spin–orbit coupling. They hold for this slab and coverage, and the slab's size wasn't varied for this case."], "doubts": ["Some of these results are doubtful; see the notes after them."], "reacting_bonds": {"site_and_mechanism": "the group's H moves to a surface Si atom that is three or more bonds from its site, and its Ge atom bonds to a surface Si atom that is two bonds from its site", "bonds_to_form": ["H147–Si10", "Ge146–Si15"], "bonds_to_break": ["Ge146–H147"]}, "outcome": "Two saddles were found on the path.", "values": [{"quantity": "barrier"}, {"quantity": "reverse barrier"}, {"quantity": "reaction energy", "definition": "The energy of the path's end less that of the surface before the step. It's negative where the step releases energy. The product is the minimum in which this path ends, and may not be the lowest.", "eV": {"r²SCAN+rVV10": -0.83, "HSE06-D3(BJ)": -0.69, "rev-vdW-DF2": -0.51, "RPBE": -0.44}, "agreement": "The slab's 3 methods with dispersion agree on the sign, and span 0.32 eV, or 39% of r²SCAN+rVV10's value. RPBE, without dispersion, has the same sign as r²SCAN+rVV10.", "zero_point_term_to_add_eV": {"r²SCAN+rVV10": 0.01}}, {"quantity": "reaction energy to the lowest product found", "definition": "The same equation's energy, to the lowest product of a separate search over sites and conformers, which was built by rule and relaxed by DFT. No path to that product was calculated. This case's series take this value. Its route or site, before it relaxed: the group's Ge atom bridges to a Si atom of the next dimer along the row, and what it loses takes that dimer's other atom. In it Si15 is bonded to Si27, Si16, Si31 and Ge146; Si16 is bonded to H147, Si28, Si32 and Si15; Ge146 is bonded to H149, H148, Si15 and Si11; H147 is bonded to Si16.", "eV": {"r²SCAN+rVV10": -1.05, "HSE06-D3(BJ)": -0.97, "rev-vdW-DF2": -0.94, "RPBE": -0.86}, "agreement": "The slab's 3 methods with dispersion agree on the sign, and span 0.11 eV, or 10% of r²SCAN+rVV10's value. RPBE, without dispersion, has the same sign as r²SCAN+rVV10."}], "notes": ["Where two minima follow each other on the path, the saddle between them wasn't located. They can differ in conformation or in bonding.", "HSE06-D3(BJ)'s values are less sure, since the program warned of the surface before the step, saddle 1, saddle 2 and the path's end (dispersion reference change)."], "states": {"about": "All of these are r²SCAN+rVV10's, unless a key names another method. An atom's number is its place in the cell, and a bonded neighbour is any atom within about 1.3 times the sum of the covalent radii, which at a saddle can be a mere contact. Energies count from the surface before the step, with any arriving gas far away. An imaginary wavenumber is from DFT's curvature along a direction that the optimiser's model gave, so its size is a lower limit. Stiff vibrations are the harmonic ones above 1300 cm⁻¹, of the atoms around the reacting bonds alone. Bader's charges are left out where their basins were doubtful, and on a slab with covalent bonds between like atoms, where their signs can mislead. Löwdin's are on another scale, and are too positive by the electrons that their orbitals miss, as their mean shows. Atoms' moments are Hirshfeld's. A slab's gap and edges are those of the whole thin slab at its k-points, surface states and underside included, so they aren't the material's own. Those points omit Γ, so they can overstate even the slab's gap, and serve only to compare states. The dipole is the whole cell's, and is positive where its positive end is on top.", "in_order": [{"state": "the surface before the step", "is": "a minimum", "energy_eV": 0.0, "lengths_Å": {"H147–Si10": 3.4, "Ge146–Si15": 4.38, "Ge146–H147": 1.53}, "stiff_vibrations_per_cm": [2113, 2136, 2142], "bonded_neighbours_Å": {"Si10": "Si9 2.34, Si22 2.39, Si26 2.39", "Si15": "Si16 2.32, Si31 2.38, Si27 2.39", "Ge146": "H149 1.52, H148 1.52, H147 1.53, Si11 2.38", "H147": "Ge146 1.53"}, "loewdin_charges_e": {"Si10": -0.12, "Si15": -0.14, "Ge146": 0.26, "H147": -0.03, "mean of all atoms": 0.04}, "gap_eV": {"r²SCAN+rVV10": 0.64, "HSE06-D3(BJ)": 1.02}, "band_edges_from_the_vacuum_eV": {"r²SCAN+rVV10": {"highest_filled": -5.29, "lowest_empty": -4.65}, "HSE06-D3(BJ)": {"highest_filled": -5.46, "lowest_empty": -4.45}}, "dipole_e_Å": -0.23}, {"state": "the path's start", "is": "a minimum", "energy_eV": 0.15, "lengths_Å": {"H147–Si10": 4.05, "Ge146–Si15": 4.38, "Ge146–H147": 1.53}}, {"state": "intermediate 1", "is": "a minimum", "energy_eV": 0.0, "lengths_Å": {"H147–Si10": 3.49, "Ge146–Si15": 4.39, "Ge146–H147": 1.53}}, {"state": "saddle 1", "is": "a saddle", "energy_eV": 0.75, "lengths_Å": {"H147–Si10": 1.57, "Ge146–Si15": 4.47, "Ge146–H147": 2.32}, "angles_deg": {"Ge146–H147–Si10": 139, "H147–Ge146–Si15": 109}, "imaginary_wavenumber_per_cm": 491, "stiff_vibrations_per_cm": [1624, 2026, 2058], "bonded_neighbours_Å": {"Si10": "H147 1.57, Si26 2.34, Si22 2.34, Si9 2.35", "Si15": "Si16 2.32, Si31 2.37, Si27 2.39", "Ge146": "H148 1.54, H149 1.54, Si11 2.39", "H147": "Si10 1.57"}, "loewdin_charges_e": {"Si10": 0.16, "Si15": -0.14, "Ge146": 0.17, "H147": -0.05, "mean of all atoms": 0.04}, "moments_muB": {"cell": 0.0, "Ge146": 0.47, "Si9": -0.36}, "gap_eV": {"r²SCAN+rVV10": 0.36, "HSE06-D3(BJ)": 0.61}, "dipole_e_Å": -0.17}, {"state": "intermediate 2", "is": "a minimum", "energy_eV": 0.24, "lengths_Å": {"H147–Si10": 1.49, "Ge146–Si15": 4.36, "Ge146–H147": 3.8}}, {"state": "intermediate 3", "is": "a minimum", "energy_eV": 0.24, "lengths_Å": {"H147–Si10": 1.49, "Ge146–Si15": 4.36, "Ge146–H147": 3.78}}, {"state": "saddle 2", "is": "a saddle", "lengths_Å": {"H147–Si10": 1.49, "Ge146–Si15": 3.95, "Ge146–H147": 4.04}, "angles_deg": {"Ge146–H147–Si10": 120, "H147–Ge146–Si15": 100}, "imaginary_wavenumber_per_cm": 49, "stiff_vibrations_per_cm": [2042, 2081, 2172], "bonded_neighbours_Å": {"Si10": "H147 1.49, Si22 2.36, Si26 2.36, Si9 2.37", "Si15": "Si16 2.33, Si27 2.38, Si31 2.39", "Ge146": "H148 1.54, H149 1.54, Si11 2.36", "H147": "Si10 1.49"}, "loewdin_charges_e": {"Si10": 0.18, "Si15": -0.13, "Ge146": 0.14, "H147": -0.04, "mean of all atoms": 0.04}, "moments_muB": {"cell": 0.0, "Ge146": 0.68, "Si9": -0.54}, "gap_eV": {"r²SCAN+rVV10": 0.48, "HSE06-D3(BJ)": 0.79}, "dipole_e_Å": -0.21}, {"state": "the path's end", "is": "a minimum", "energy_eV": -0.83, "lengths_Å": {"H147–Si10": 1.49, "Ge146–Si15": 2.46, "Ge146–H147": 4.48}, "stiff_vibrations_per_cm": [2047, 2075, 2168], "bonded_neighbours_Å": {"Si10": "H147 1.49, Si22 2.36, Si26 2.36, Si9 2.39", "Si15": "Si27 2.35, Si16 2.39, Si31 2.40, Ge146 2.46", "Ge146": "H148 1.54, H149 1.54, Si15 2.46, Si11 2.47", "H147": "Si10 1.49"}, "loewdin_charges_e": {"Si10": 0.18, "Si15": 0.04, "Ge146": 0.2, "H147": -0.04, "mean of all atoms": 0.04}, "moments_muB": {"cell": 0.0, "Si16": 0.58, "Si9": -0.58}, "gap_eV": {"r²SCAN+rVV10": 0.64, "HSE06-D3(BJ)": 0.98}, "dipole_e_Å": -0.09}]}, "structures": {"about": "Positions in Å of the reacting groups and the atoms that hold them, with the vacuum along +z. The slab is periodic in its plane, so two bonded atoms may be printed a cell apart. The minima and saddles are r²SCAN+rVV10's.", "the path's start": "Si9 0.50 7.69 15.17; Si10 2.69 7.69 14.52; Si11 8.32 7.69 14.98; Si15 8.27 11.51 15.23; Si16 10.49 11.56 14.54; Si22 3.75 5.75 13.76; Si26 3.75 9.62 13.76; Si27 7.81 9.66 13.79; Si31 7.78 13.35 13.81; Ge146 7.39 7.68 17.17; H147 5.87 7.65 17.03; H148 7.78 8.94 17.93; H149 7.83 6.45 17.95", "saddle 1": "Si9 0.90 7.69 14.58; Si10 3.21 7.69 14.98; Si11 8.16 7.69 15.00; Si15 8.26 11.50 15.21; Si16 10.47 11.56 14.54; Si22 3.77 5.79 13.72; Si26 3.77 9.58 13.72; Si27 7.80 9.65 13.76; Si31 7.79 13.35 13.80; Ge146 6.45 7.69 16.68; H147 4.17 7.69 16.22; H148 6.54 8.92 17.60; H149 6.54 6.45 17.60", "saddle 2": "Si9 0.70 7.69 14.78; Si10 3.06 7.69 14.98; Si11 8.33 7.71 14.95; Si15 8.27 11.47 15.21; Si16 10.49 11.56 14.55; Si22 3.75 5.79 13.75; Si26 3.76 9.58 13.76; Si27 7.83 9.66 13.73; Si31 7.78 13.34 13.82; Ge146 7.52 8.09 17.13; H147 3.57 7.69 16.38; H148 8.60 8.48 18.15; H149 6.68 6.97 17.76", "the path's end": "Si9 0.68 7.69 14.90; Si10 3.06 7.69 15.00; Si11 8.37 7.87 14.97; Si15 8.42 11.30 14.98; Si16 10.80 11.49 14.91; Si22 3.73 5.80 13.76; Si26 3.77 9.57 13.76; Si27 7.87 9.60 13.46; Si31 7.75 13.34 13.90; Ge146 7.66 9.60 16.59; H147 3.62 7.69 16.38; H148 8.14 9.60 18.05; H149 6.12 9.63 16.59"}, "notes_on_the_results": {"doubts": ["The program warned of the lowest product in HSE06-D3(BJ) (dispersion reference change).", "A lower electronic state turned up at intermediate 2, intermediate 3 and the path's end, and was relaxed there. The path itself was followed in a higher one.", "Another proposed path, which might be lower, came to nothing in DFT. A fragment took another site first.", "The single point of saddle 1, whose energy is the one used, lies 0.17 eV below the run that made its structure, so the two are probably in different electronic states.", "The single point of saddle 2, whose energy is the one used, lies 0.52 eV below the run that made its structure, so the two are probably in different electronic states."]}, "run_times": ["relaxations with the learned potential PET-MAD and D3(BJ) (149 atoms): 53 s on 8 vCPUs (AMD EPYC).", "r²SCAN+rVV10 relaxation in our DFT code, with the learned potential PET-MAD choosing the steps, 16 runs (149 atoms): 67 to 1,098 s each on 16 vCPUs (AMD EPYC, Intel Xeon).", "r²SCAN+rVV10 single point in our DFT code, with a search for lower electronic states, 23 runs (149 atoms): 132 to 1,347 s each on 16 vCPUs (AMD EPYC, Intel Xeon).", "search for the step's paths with the learned potential PET-MAD and D3(BJ) (149 atoms): 5,427 s on 16 vCPUs (AMD EPYC).", "r²SCAN+rVV10 search for saddles and their ends in our DFT code, with the learned potential PET-MAD choosing the steps, 2 runs (149 atoms): 11,467 to 49,461 s each on 16 vCPUs (AMD EPYC, Intel Xeon).", "rev-vdW-DF2 single point in our DFT code, with a search for lower electronic states, 2 runs (149 atoms): 57 to 109 s each on 16 vCPUs (AMD EPYC).", "RPBE single point in our DFT code, with a search for lower electronic states, 2 runs (149 atoms): 49 to 126 s each on 16 vCPUs (AMD EPYC, Intel Xeon).", "HSE06-D3(BJ) single point in our DFT code, with a search for lower electronic states (149 atoms): 26 s on one H200.", "rev-vdW-DF2 single points on 3 structures in our DFT code, with a search for lower electronic states (149 atoms): 465 s on 16 vCPUs (AMD EPYC).", "RPBE single points on 3 structures in our DFT code, with a search for lower electronic states (149 atoms): 393 s on 16 vCPUs (AMD EPYC).", "HSE06-D3(BJ) single points on 3 structures in our DFT code, with a search for lower electronic states (149 atoms): 60 s on one H200.", "r²SCAN+rVV10 force constants by finite differences in our DFT code, 4 runs (149 atoms): 747 to 3,247 s each on 16 vCPUs (AMD EPYC).", "search for the lowest product with the learned potential PET-MAD and D3(BJ) (149 atoms): 616 s on 16 vCPUs (AMD EPYC).", "HSE06-D3(BJ) single point in our DFT code, with a search for lower electronic states (149 atoms): 545 s on 16 vCPUs (AMD EPYC)."]}